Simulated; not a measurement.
{"formula": "La6Al2Ge", "space_group": "P-62m", "property": "magnetic moments under pressure", "method": {"name": "r²SCAN, from cells of slightly less and more volume with the shape and atoms relaxed, at 0 K", "program": "dft", "known_error": "In our tests of r²SCAN on three strongly magnetic metals, the net moment's fall with pressure was within 12% of the measured one in two of them, but three times too small in YFe₂, and in 29 crystals whose d ln m/d ln V was 1 or more, another meta-GGA found no magnetic order in half, and typically differed by a factor of two in the rest."}, "notes": ["The remaining notes are on the crystal's structure and ground state.", "r²SCAN can give a metal moments that are too large, or that the real one lacks, and can choose the wrong order."], "structure": {"cell": {"a": 8.525, "c": 4.542}, "sites": [["La", "3f", 0.2602, 0, 0], ["La", "3g", 0.6004, 0, 0.5], ["Al", "2c", "1/3", "2/3", 0], ["Ge", "1b", 0, 0, 0.5]], "relaxed_in": "r²SCAN", "starting_structure": "a calculated one from the Alexandria database"}, "values": {"log_moment_slope_with_log_volume": 1.42, "hydrostatic_bulk_modulus_GPa": 40.2}, "ground_state": {"method": "r²SCAN", "program": "dft", "energy_above_hull_meV_per_atom": 40, "magnetic_order": "ferromagnetic"}, "notes_on_the_results": {"notes": ["With 2% less and more volume (steps of 0.02 in ln V), and the shape and atoms relaxed, in the same magnetic order, the pressure changes by +0.82 and −0.79 GPa, which is a bulk modulus of 40.2 GPa. Each 1% of volume changes a by 0.31% and c by 0.37%.", "The integral of the spin density's size, which is 0.53 μB per atom, changes by −3.23% when squeezed and by +2.43% when stretched, so d ln m/d ln V is 1.42. The net moment changes by −0.094 and +0.060 μB per formula unit."]}, "run_times": {"this_property": ["r²SCAN relaxation in a fixed cell, 5 runs (9 atoms, 396 k-points, spin-polarised): from 20 s (1 step) to 1.7 min (3 steps) on 16 vCPUs, summing to 4.7 min."]}}